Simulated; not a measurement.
{"formula": "SrAl4", "space_group": "I4/mmm", "property": "vacancy", "of": {"defect": "Al vacancy", "site": ["Al", "4e", 0, 0, 0.3833], "charge": 0}, "method": {"name": "r²SCAN supercell, relaxed in a fixed cell", "program": "dft", "known_error": "In 25 pure metals the vacancy's energy was 0.3 eV from the measured one on average and up to 1.1 eV off; no alloy or metallic compound was checked, and of magnetic compounds only two oxides, whose O vacancies were 0.3 and 0.9 eV too high."}, "notes": ["It is in a supercell of 50 atoms that repeats every 10.0 Å.", "Its cell was run without spin, so no moment was looked for.", "In the compound the chemical potential of Al is at most its element's, and wherever it is lower, the vacancy costs less by as much.", "An element's sites are numbered in the order in which the structure lists them."], "structure": {"cell": {"a": 4.455, "c": 11.208}, "sites": [["Sr", "2a", 0, 0, 0], ["Al", "4d", 0, 0.5, 0.25], ["Al", "4e", 0, 0, 0.3833]], "relaxed_in": "r²SCAN", "starting_structure": "a calculated one from the Materials Project"}, "values": {"formation_energy_with_its_atom_put_in_its_element_eV": 1.09, "the_same_with_no_atom_moved_eV": 1.26, "element_as": "fcc Al (space group Fm-3m)", "change_of_net_moment_muB": null}, "ground_state": {"method": "r²SCAN", "program": "dft", "energy_above_hull_meV_per_atom": 0, "magnetic_order": "none"}, "notes_on_the_results": {"notes": ["Of the sites that DFT relaxed, the cheapest is Al2. The energy with no atom moved is rough, since it adds the gain by relaxing as found on the relaxation's coarser k-points.", "Relaxing moves the nearest atoms: 5 Al by 0.17 Å inwards on average.", "The final run's finer k-points lowered the vacancy's energy by 0.11 eV, which is included. A learned potential (PET-OMat) gave DFT its first guesses, and found no other low minimum by pushing the atoms around this vacancy. Also relaxed: Al1, 0.03 eV higher (its largest move is Al's 0.08 Å)."]}, "run_times": {"this_property": ["The learned potential PET-OMat, relaxations of a supercell with a vacancy (49 atoms, 2 defect positions): 37 s on 16 vCPUs (AMD EPYC).", "r²SCAN relaxation in a fixed cell, 3 runs (18 k-points, 4 steps): from 35 s (49 atoms) to 37 s (50 atoms) on 16 vCPUs (AMD EPYC), summing to 1.8 min.", "r²SCAN single point, 5 runs: from 14 s (5 atoms, 1,440 k-points) to 2.7 min (49 atoms, 144 k-points) on 16 vCPUs (AMD EPYC), summing to 6.3 min.", "r²SCAN single point (5 atoms, 180 k-points): 10 s on 4 vCPUs (AMD EPYC).", "Together these used 2.3 vCPU-hours.", "Its runs, timed or not, include those on the perfect crystal, but not any shared ones behind its element's energy."]}}